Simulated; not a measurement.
{"formula": "Li3Sc3TiSe8", "space_group": "R-3m", "property": "effective masses", "method": {"name": "r²SCAN without spin–orbit coupling or phonons, as the bare bands' conductivity masses, averaged over each edge's carriers at 300 K", "program": "The DFT code and BoltzTraP2 26.3.1", "known_error": "In our tests against HSE06 with spin–orbit coupling, r²SCAN's mean masses were 8% off for the electrons of 12 semiconductors and 13% off for the holes of nine, which were mostly too light."}, "notes": ["A carrier's mass is the harmonic mean over directions.", "The distance to the next band is the least at one k-point, among the states within 0.1 eV of the edge.", "Spin–orbit coupling splits a degenerate valence top, and can make the holes' density-of-states mass lighter."], "values": {"electron_mass_mₑ": 1.2, "electron_masses_by_direction_mₑ": {"in the ab plane": 0.94, "along c": 2.8}, "electron_density_of_states_mass_mₑ": 2.7, "effective_density_of_conduction_states_at_300_K_per_cm3": 1.1e+20, "conduction_bottom_at": "Γ", "distance_to_the_next_conduction_band_eV": 0.0, "hole_mass_mₑ": 0.48, "hole_masses_by_direction_mₑ": {"in the ab plane": 0.33, "along c": 4.2}, "hole_density_of_states_mass_mₑ": 1.3, "effective_density_of_valence_states_at_300_K_per_cm3": 3.5e+19, "valence_top_at": "Γ", "distance_to_the_next_valence_band_eV": 0.0}, "structure": {"cell": {"a": 7.617, "c": 19.271}, "sites": [["Li", "9d", 0.5, 0, 0.5], ["Sc", "9e", 0.5, 0, 0], ["Ti", "3a", 0, 0, 0], ["Se", "6c", 0, 0, 0.2524], ["Se", "18h", 0.1606, 0.8394, 0.078]], "relaxed_in": "r²SCAN", "starting_structure": "a calculated one from the Alexandria database"}, "ground_state": {"method": "r²SCAN", "program": "dft", "energy_above_hull_meV_per_atom": 15, "magnetic_order": "none"}, "notes_on_the_results": {"notes": ["Two bands meet at the valence top, to within 5 meV.", "The remaining notes are on the crystal's structure and ground state.", "At its size, the gap in r²SCAN is typically 20 to 40% too narrow, by our tests, and can be under half the real one."]}, "run_times": {"this_property": ["r²SCAN single point with band energies, 2 runs (15 atoms, 4×4×4 k-mesh): 17 s (bands at 1 k-point) and 21 s (bands at 28 k-points) on 4 vCPUs (Intel Xeon).", "r²SCAN single point with band energies, 5 runs (15 atoms, 4×4×4 k-mesh): from 23 s (bands at 320 k-points) to 30 s (bands at 249 k-points) on 16 vCPUs, summing to 2.3 min.", "BoltzTraP2, band interpolation and Boltzmann transport (15 atoms, 6 bands, 607 irreducible k-points): 16 s on 4 vCPUs (Intel Xeon).", "Together these used 40 vCPU-minutes."]}}